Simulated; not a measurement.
{"formula": "C22H32N4O4", "space_group": "P-1", "property": "electric field gradients and quadrupole couplings", "method": {"name": "r²SCAN+rVV10", "program": "dft", "known_error": "In our tests on 74 crystals, 83 quadrupole couplings of various elements lay typically 10% from the measured ones, and within 25% four times in five, though small ones can be far off."}, "notes": ["The gradients are for atoms at rest. Vzz is the tensor's principal value of largest size. A coupling is the size of eQVzz/h, for the isotope's tabulated quadrupole moment Q (Stone, IAEA, INDC(NDS)-0833, 2021). A site's number counts its element's sites in the structure's order.", "Our tests had no ²H, and no ¹⁴N in a molecule. Where water or a CH₃, NH₃ or NH₄ group turns, a measured coupling is an average, and can be far smaller.", "The remaining notes are on the crystal's structure and ground state.", "In a crystal of molecules, the gap in r²SCAN+rVV10 was typically 35 to 45% narrower than by G₀W₀ in our tests."], "values": {"sites": {"C1": {"Vzz_1e21_V_per_m2": -2.58, "asymmetry": 0.54}, "C2": {"Vzz_1e21_V_per_m2": 2.0, "asymmetry": 0.24}, "C3": {"Vzz_1e21_V_per_m2": 0.78, "asymmetry": 0.41}, "C4": {"Vzz_1e21_V_per_m2": 2.61, "asymmetry": 0.19}, "C5": {"Vzz_1e21_V_per_m2": -3.36, "asymmetry": 0.18}, "C6": {"Vzz_1e21_V_per_m2": 3.51, "asymmetry": 0.52}, "C7": {"Vzz_1e21_V_per_m2": 2.72, "asymmetry": 0.16}, "C8": {"Vzz_1e21_V_per_m2": 1.74, "asymmetry": 0.32}, "C9": {"Vzz_1e21_V_per_m2": -0.56, "asymmetry": 0.22}, "C10": {"Vzz_1e21_V_per_m2": -0.51, "asymmetry": 0.31}, "C11": {"Vzz_1e21_V_per_m2": 2.42, "asymmetry": 0.02}, "H1": {"Vzz_1e21_V_per_m2": 2.77, "asymmetry": 0.05, "isotope": "2H", "quadrupole_coupling_size_MHz": 0.191, "highest_NQR_line_MHz": 0.146}, "H2": {"Vzz_1e21_V_per_m2": 3.17, "asymmetry": 0.2, "isotope": "2H", "quadrupole_coupling_size_MHz": 0.219, "highest_NQR_line_MHz": 0.175}, "H3": {"Vzz_1e21_V_per_m2": 2.77, "asymmetry": 0.03, "isotope": "2H", "quadrupole_coupling_size_MHz": 0.191, "highest_NQR_line_MHz": 0.145}, "H4": {"Vzz_1e21_V_per_m2": 2.81, "asymmetry": 0.03, "isotope": "2H", "quadrupole_coupling_size_MHz": 0.194, "highest_NQR_line_MHz": 0.147}, "H5": {"Vzz_1e21_V_per_m2": 2.69, "asymmetry": 0.01, "isotope": "2H", "quadrupole_coupling_size_MHz": 0.186, "highest_NQR_line_MHz": 0.14}, "H6": {"Vzz_1e21_V_per_m2": 2.89, "asymmetry": 0.07, "isotope": "2H", "quadrupole_coupling_size_MHz": 0.2, "highest_NQR_line_MHz": 0.153}, "H7": {"Vzz_1e21_V_per_m2": 2.7, "asymmetry": 0.02, "isotope": "2H", "quadrupole_coupling_size_MHz": 0.187, "highest_NQR_line_MHz": 0.141}, "H8": {"Vzz_1e21_V_per_m2": 2.58, "asymmetry": 0.03, "isotope": "2H", "quadrupole_coupling_size_MHz": 0.178, "highest_NQR_line_MHz": 0.135}, "H9": {"Vzz_1e21_V_per_m2": 3.36, "asymmetry": 0.12, "isotope": "2H", "quadrupole_coupling_size_MHz": 0.233, "highest_NQR_line_MHz": 0.181}, "H10": {"Vzz_1e21_V_per_m2": 2.89, "asymmetry": 0.07, "isotope": "2H", "quadrupole_coupling_size_MHz": 0.2, "highest_NQR_line_MHz": 0.153}, "H11": {"Vzz_1e21_V_per_m2": 1.61, "asymmetry": 0.25, "isotope": "2H", "quadrupole_coupling_size_MHz": 0.112, "highest_NQR_line_MHz": 0.091}, "H12": {"Vzz_1e21_V_per_m2": 2.73, "asymmetry": 0.01, "isotope": "2H", "quadrupole_coupling_size_MHz": 0.189, "highest_NQR_line_MHz": 0.142}, "H13": {"Vzz_1e21_V_per_m2": 3.38, "asymmetry": 0.11, "isotope": "2H", "quadrupole_coupling_size_MHz": 0.233, "highest_NQR_line_MHz": 0.182}, "H14": {"Vzz_1e21_V_per_m2": 2.86, "asymmetry": 0.07, "isotope": "2H", "quadrupole_coupling_size_MHz": 0.198, "highest_NQR_line_MHz": 0.152}, "H15": {"Vzz_1e21_V_per_m2": 2.92, "asymmetry": 0.08, "isotope": "2H", "quadrupole_coupling_size_MHz": 0.202, "highest_NQR_line_MHz": 0.156}, "H16": {"Vzz_1e21_V_per_m2": 2.68, "asymmetry": 0.02, "isotope": "2H", "quadrupole_coupling_size_MHz": 0.185, "highest_NQR_line_MHz": 0.14}, "O1": {"Vzz_1e21_V_per_m2": 14.2, "asymmetry": 0.47, "isotope": "17O", "quadrupole_coupling_size_MHz": 8.8, "highest_NQR_line_MHz": 2.54}, "O2": {"Vzz_1e21_V_per_m2": -14.4, "asymmetry": 0.45, "isotope": "17O", "quadrupole_coupling_size_MHz": 8.93, "highest_NQR_line_MHz": 2.58}, "N1": {"Vzz_1e21_V_per_m2": -6.73, "asymmetry": 0.33, "Vzz_axis": "at 87° to the line to its nearest atom, an H", "isotope": "14N", "quadrupole_coupling_size_MHz": 3.33, "highest_NQR_line_MHz": 2.77}, "N2": {"Vzz_1e21_V_per_m2": -7.54, "asymmetry": 0.26, "Vzz_axis": "at 68° to the line to its nearest atom, an H", "isotope": "14N", "quadrupole_coupling_size_MHz": 3.73, "highest_NQR_line_MHz": 3.04}}}, "structure": {"cell": {"a": 4.97, "b": 8.796, "c": 12.317, "alpha": 105.65, "beta": 91.33, "gamma": 89.87}, "sites": [["C", "2i", 0.0477, 0.366, 0.3183], ["C", "2i", 0.0898, 0.8737, 0.8204], ["C", "2i", 0.0774, 0.808, 0.4448], ["C", "2i", 0.1302, 0.7158, 0.7666], ["C", "2i", 0.1299, 0.0462, 0.2106], ["C", "2i", 0.1837, 0.6435, 0.3999], ["C", "2i", 0.2653, 0.2867, 0.3503], ["C", "2i", 0.3048, 0.128, 0.2972], ["C", "2i", 0.3482, 0.3596, 0.0071], ["C", "2i", 0.352, 0.5116, 0.1028], ["C", "2i", 0.3881, 0.3961, 0.8946], ["H", "2i", 0.1414, 0.1873, 0.552], ["H", "2i", 0.1998, 0.4398, 0.6233], ["H", "2i", 0.1493, 0.8805, 0.3919], ["H", "2i", 0.1598, 0.8575, 0.53], ["H", "2i", 0.1591, 0.2955, 0.0055], ["H", "2i", 0.2265, 0.9367, 0.8873], ["H", "2i", 0.1836, 0.5869, 0.0915], ["H", "2i", 0.2194, 0.4703, 0.8804], ["H", "2i", 0.2164, 0.1899, 0.8013], ["H", "2i", 0.3027, 0.655, 0.7899], ["H", "2i", 0.3419, 0.8476, 0.1776], ["H", "2i", 0.3258, 0.485, 0.1836], ["H", "2i", 0.4137, 0.274, 0.7279], ["H", "2i", 0.4017, 0.3477, 0.4175], ["H", "2i", 0.4753, 0.0669, 0.3221], ["H", "2i", 0.5108, 0.281, 0.0199], ["O", "2i", 0.1603, 0.8924, 0.157], ["O", "2i", 0.4294, 0.6196, 0.3912], ["N", "2i", -0.0029, 0.5279, 0.3691], ["N", "2i", 0.3945, 0.2479, 0.8031]], "relaxed_in": "r²SCAN+rVV10", "starting_structure": "a measured one from the Crystallography Open Database"}, "ground_state": {"method": "r²SCAN+rVV10", "program": "dft", "energy_above_hull_meV_per_atom": 117, "magnetic_order": "none"}, "notes_on_the_results": {"notes": ["By Löwdin's projections, N1's p orbital along the axis of Vzz holds 1.58 electrons, and the two across it 1.24 each on average; N2's p orbital along the axis of Vzz holds 1.67 electrons, and the two across it 1.27 each on average. These counts move charge from anions to cations, so they compare only between sites with like neighbours, and to about 0.03 electron. In our tests such counts followed large changes of a gradient, but not always those of about 10%.", "The remaining notes are on the crystal's structure and ground state.", "Its volume ends 5% smaller than in the measured structure from which it began. The calculation leaves out thermal and zero-point expansion."]}, "run_times": {"this_property": ["r²SCAN+rVV10 single point with electric field gradients (62 atoms, 90 k-points): 23 s on 16 vCPUs (AMD EPYC).", "r²SCAN+rVV10 single point (62 atoms, 90 k-points): 35 s on 16 vCPUs (Intel Xeon).", "Together these used 15 vCPU-minutes."]}}